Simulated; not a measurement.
{"formula": "C4H5FO2", "space_group": "P2_1/c", "property": "electric field gradients and quadrupole couplings", "method": {"name": "r²SCAN+rVV10", "program": "dft", "known_error": "In our tests on 74 crystals, 83 quadrupole couplings of various elements lay typically 10% from the measured ones, and within 25% four times in five, though small ones can be far off."}, "notes": ["The gradients are for atoms at rest. Vzz is the tensor's principal value of largest size. A coupling is the size of eQVzz/h, for the isotope's tabulated quadrupole moment Q (Stone, IAEA, INDC(NDS)-0833, 2021). A site's number counts its element's sites in the structure's order.", "Our tests had no ²H. Where water or a CH₃, NH₃ or NH₄ group turns, a measured coupling is an average, and can be far smaller.", "The remaining notes are on the crystal's structure and ground state.", "In a crystal of molecules, the gap in r²SCAN+rVV10 was typically 35 to 45% narrower than by G₀W₀ in our tests."], "values": {"sites": {"C1": {"Vzz_1e21_V_per_m2": -4.51, "asymmetry": 0.03}, "C2": {"Vzz_1e21_V_per_m2": 0.7, "asymmetry": 0.58}, "C3": {"Vzz_1e21_V_per_m2": 1.03, "asymmetry": 0.24}, "C4": {"Vzz_1e21_V_per_m2": -4.44, "asymmetry": 0.75}, "H1": {"Vzz_1e21_V_per_m2": 2.77, "asymmetry": 0.03, "isotope": "2H", "quadrupole_coupling_size_MHz": 0.192, "highest_NQR_line_MHz": 0.145}, "H2": {"Vzz_1e21_V_per_m2": 3.24, "asymmetry": 0.1, "isotope": "2H", "quadrupole_coupling_size_MHz": 0.224, "highest_NQR_line_MHz": 0.174}, "H3": {"Vzz_1e21_V_per_m2": 2.94, "asymmetry": 0.11, "isotope": "2H", "quadrupole_coupling_size_MHz": 0.203, "highest_NQR_line_MHz": 0.158}, "H4": {"Vzz_1e21_V_per_m2": 2.81, "asymmetry": 0.05, "isotope": "2H", "quadrupole_coupling_size_MHz": 0.194, "highest_NQR_line_MHz": 0.148}, "H5": {"Vzz_1e21_V_per_m2": 2.78, "asymmetry": 0.04, "isotope": "2H", "quadrupole_coupling_size_MHz": 0.192, "highest_NQR_line_MHz": 0.146}, "O1": {"Vzz_1e21_V_per_m2": -12.0, "asymmetry": 0.26, "Vzz_axis": "at 87° to its shortest bond (to C)", "isotope": "17O", "quadrupole_coupling_size_MHz": 7.43, "highest_NQR_line_MHz": 2.2}, "O2": {"Vzz_1e21_V_per_m2": 13.1, "asymmetry": 0.36, "Vzz_axis": "at 45° to the line to its nearest atom, an H", "isotope": "17O", "quadrupole_coupling_size_MHz": 8.12, "highest_NQR_line_MHz": 2.38}, "F": {"Vzz_1e21_V_per_m2": 23.8, "asymmetry": 0.36}}}, "structure": {"cell": {"a": 5.018, "b": 9.771, "c": 9.727, "beta": 112.7}, "sites": [["C", "4e", 0.02, 0.0147, 0.2453], ["C", "4e", 0.2365, 0.1069, 0.2444], ["C", "4e", 0.3526, 0.736, 0.6175], ["C", "4e", 0.4124, 0.169, 0.374], ["H", "4e", 0.1539, 0.7331, 0.0262], ["H", "4e", 0.2304, 0.0844, 0.4909], ["H", "4e", 0.2658, 0.1271, 0.1421], ["H", "4e", 0.3217, 0.7334, 0.7222], ["H", "4e", 0.406, 0.6332, 0.5925], ["O", "4e", 0.0414, 0.0216, 0.6514], ["O", "4e", 0.3878, 0.1496, 0.5033], ["F", "4e", 0.1375, 0.0392, 0.8921]], "relaxed_in": "r²SCAN+rVV10", "starting_structure": "a measured one from the Crystallography Open Database"}, "ground_state": {"method": "r²SCAN+rVV10", "program": "dft", "energy_above_hull_meV_per_atom": 218, "magnetic_order": "none"}, "notes_on_the_results": {"notes": ["By Löwdin's projections, O1's p orbital along the axis of Vzz holds 1.77 electrons, and the two across it 1.50 each on average; O2's p orbital along the axis of Vzz holds 1.34 electrons, and the two across it 1.73 each on average. These counts move charge from anions to cations, so they compare only between sites with like neighbours, and to about 0.03 electron. In our tests such counts followed large changes of a gradient, but not always those of about 10%.", "The remaining notes are on the crystal's structure and ground state.", "Its volume ends 8% smaller than in the measured structure from which it began. The calculation leaves out thermal and zero-point expansion."]}, "run_times": {"this_property": ["r²SCAN+rVV10 single point with electric field gradients (48 atoms, 96 k-points): 17 s on 16 vCPUs (AMD EPYC).", "r²SCAN+rVV10 single point (48 atoms, 96 k-points): 24 s on 16 vCPUs (AMD EPYC).", "Together these used 11 vCPU-minutes."]}}